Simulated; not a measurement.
{"property": "formation energy and charge levels of a defect in a 2D semiconductor or insulator", "host": "monolayer GaTe (GaSe type)", "formula": "GaTe", "defect": "the atoms of OH on a site of Te", "symbol": "OH_Te", "series": ["Groups on a site of Te, in monolayer GaTe, with what is put in changing", "Monolayers with OH on the site of an anion, with the host changing"], "method": "Plane-wave PAW DFT in our DFT code, on a free-standing monolayer that repeats only in its plane, with no symmetry and no vibrations. r²SCAN+rVV10 made 93 rough relaxations in a cell of 36 sites at one k-point, from different sites, remade bonds, random moves and net spins, and from the lowest neutral shapes among 120 relaxations in the learned potential PET-MAD and in another. r²SCAN+rVV10 relaxed the lowest few at each charge in the main cell of 144 sites at Γ, and HSE06, which has no dispersion here, relaxed the lowest few of those, and each charge's shape at the next. r²SCAN+rVV10 also tried HSE06's lowest. rev-vdW-DF2 relaxed only r²SCAN+rVV10's lowest, or failing that HSE06's. Each of these three functionals has its own lattice, which is held. Forces were brought under 0.025 eV/Å. The charges from −2 to +2 were tried. The screened hybrid is a single point on HSE06's structure. It is r²SCAN with a share of exact exchange that follows the sheet's calculated screening, from 11% at short range to 100% at long range. Spin–orbit coupling is only in the values that name it, which are single points with any moment along the normal. Each listed charge's lowest state in the main cell was tested by our DFT code's search for lower electronic states. A charged cell is corrected to a lone defect by our own form of the dielectric-slab correction (after Komsa and others, Phys. Rev. X 4, 031044), with r²SCAN+rVV10's static polarisabilities and the far atoms' potentials.", "lab_check_and_known_error": "This kind missed its lab check for levels, sites and ionisation energies, and passed it for the type of doping. The levels were measured by tunnelling in Mo and W dichalcogenides on substrates, while these sheets are free, and are themselves uncertain by 0.1 to 0.35 eV. With spin–orbit shifts added, HSE06's one-electron levels missed 21 measured depths by 0.30 eV on average (14% of the gap, against a mark of 10%), mostly by being shallower, and ordered 87% of clearly different pairs rightly. Its charge transition levels missed 12 by 0.29 eV (15%), the screened hybrid's by 0.27 (14%), and both ordered only 55% rightly. HSE06 had the measured type of doping in 24 of 26 cases, and the site, shape or spin in 10 of 14, some of them measured on thicker crystals, and two hosts' ionisation energies missed by 3% on average. Before doubtful measurements were set aside those were 25 of 29, 10 of 15 and, for three hosts, 6%. No formation energy was checked against a measurement. In r²SCAN+rVV10, and mostly in Mo and W dichalcogenides, a cell about twice as large moved formation energies and levels by 0.02 eV on average (under 1% of the mean energy or gap), though a shallow carrier's can move by 0.2. In that functional VASP repeated 49 formation energies to 0.02 eV on average (0.7% of their mean size), and 99 levels to under 0.01 eV (0.3% of the gap). In 59 cases from across this kind, a search with three times the starts found an HSE06 state that was over 0.1 eV lower (4% of a typical gap) at 10 of 195 charges, by up to 0.85 eV, though at none in a Mo or W dichalcogenide.", "definitions": "A defect counts as named while its guests stay near their sites and no other atom leaves its own by most of a bond. Other defects of the same atoms, such as swaps, weren't searched in full. Charge transition levels are thermodynamic, between the lowest shapes and spins found at each charge, and include the weakly screened energy of charging a sheet in vacuum. Of the band gaps, only the screened hybrid's and G₀W₀'s have that energy too, so a level just beyond another method's edge (a negative depth) can be inside a free sheet's gap. The screened hybrid's depths can be a few tenths of an eV too large, as its gap is mostly wider than G₀W₀'s and lacks spin–orbit coupling. A substrate or a dielectric would narrow the gap, and make donors and acceptors shallower. A carrier spreads over the cell if its mean weight on the outer half of the atoms is over 60% of that on all. A charge that is only such a carrier isn't counted, and a method that doesn't hold a charge has no value for its levels. A defect that is positive at mid-gap acts as a donor, and one that is negative as an acceptor, while a neutral one may still be a deep trap. There two charges are given where a level lies within 0.1 eV, and a neutral defect's spread carrier counts as given up. The screening length is 2π times the in-plane polarisability. One-electron levels are Kohn–Sham eigenvalues above that method's valence band, aligned by the far atoms with no charge correction. They're among the ten bands on either side of the last filled one, less those that spread over the cell. Without spin or spin–orbit coupling each holds two electrons. HSE06's solid reservoirs have r²SCAN+rVV10's cells, which are scaled to its own minimum unless they hold layers, chains or molecules. In a limit that is rich in one of the host's elements, the monolayer sets the other's, and no further compound is considered. A method in which the monolayer is unstable against its elements has no such limits. Heights count from the bent sheet, and nearest atoms are in Å from the defect's middle, with z along the normal. Moments are Hirshfeld's. A small v is a vacancy.", "notes": ["At the charge +2, r²SCAN+rVV10 didn't hold a further hole at the defect.", "At the charge -2, r²SCAN+rVV10 didn't hold a further electron at the defect."], "host_values": {"lattice_constants_Å": {"HSE06": [4.091], "r²SCAN+rVV10": [4.064], "rev-vdW-DF2": [4.107]}, "bonds_in_HSE06_Å": {"Ga–Ga": [2.45], "Ga–Te": [2.67]}, "band_gap_eV": {"HSE06": 2.17, "screened hybrid": 2.83, "r²SCAN+rVV10": 1.85, "rev-vdW-DF2": 1.45, "r²SCAN+rVV10 with spin–orbit coupling": 1.71, "G₀W₀ from r²SCAN, on HSE06's structure": 2.87}, "valence_band_from_the_vacuum_eV": {"HSE06": -5.73, "screened hybrid": -6.09, "r²SCAN+rVV10": -5.54, "rev-vdW-DF2": -5.5, "r²SCAN+rVV10 with spin–orbit coupling": -5.41}, "static_screening_length_in_r²SCAN+rVV10_Å": 44.5, "carriers_trapped_by_the_perfect_sheet": {"about": "In the same cells and methods, the sheet with no defect was searched for a pair of holes or of electrons that traps itself, from joined atoms and broken bonds, and in HSE06 for a single carrier, from a few distortions. A positive depth means that they are lower trapped than in the band, and a negative one that the state is metastable. No barrier to trapping was calculated, and none of this was checked against a measurement.", "states": [{"carriers": "a hole", "structure_in_HSE06": "No bond is made or broken. The largest moment is 0.07 μB, on Te.", "transition": "(+1/0)", "above_the_valence_band_eV": {"HSE06": -0.29, "screened hybrid": 0.07}}]}, "formation_energy_eV_per_formula_unit": {"HSE06": -0.93, "r²SCAN+rVV10": -0.72, "rev-vdW-DF2": -0.58}}, "formation_energy_when_neutral_eV": {"from O₂ gas, H₂ gas and solid Te (P3_121)": {"HSE06": -0.67, "r²SCAN+rVV10": -0.95, "rev-vdW-DF2": -1.05}, "on the two limits": "They are lower bounds, since a guest's own compounds with the host's elements may form first, which can raise them by several eV.", "Ga-rich, with O from O₂ gas and H from H₂ gas": {"HSE06": -1.6, "r²SCAN+rVV10": -1.66, "rev-vdW-DF2": -1.63}, "Te-rich, with O from O₂ gas and H from H₂ gas": {"HSE06": -0.67, "r²SCAN+rVV10": -0.95, "rev-vdW-DF2": -1.05}}, "charge_with_the_Fermi_level_at_mid_gap": {"HSE06": "+1 or 0", "screened hybrid": "+1 or 0", "r²SCAN+rVV10": "0", "rev-vdW-DF2": "+1 or 0"}, "charges_stable_within_the_gap": {"HSE06": [1, 0, -1], "screened hybrid": [1, 0, -1]}, "charge_transition_levels": [{"transition": "(+1/0)", "from_the_vacuum_eV": {"HSE06": -4.63, "screened hybrid": -4.76, "r²SCAN+rVV10": -4.73, "rev-vdW-DF2": -4.75, "r²SCAN+rVV10 with spin–orbit coupling": -4.72}, "above_the_valence_band_eV": {"HSE06": 1.1, "screened hybrid": 1.33, "r²SCAN+rVV10": 0.81, "rev-vdW-DF2": 0.75, "r²SCAN+rVV10 with spin–orbit coupling": 0.69}, "below_the_conduction_band_eV": {"HSE06": 1.07, "screened hybrid": 1.51, "r²SCAN+rVV10": 1.04, "rev-vdW-DF2": 0.71, "r²SCAN+rVV10 with spin–orbit coupling": 1.02}}, {"transition": "(0/-1)", "from_the_vacuum_eV": {"HSE06": -4.32, "screened hybrid": -4.34, "r²SCAN+rVV10": -4.3, "rev-vdW-DF2": -4.44, "r²SCAN+rVV10 with spin–orbit coupling": -4.31}, "above_the_valence_band_eV": {"HSE06": 1.4, "screened hybrid": 1.75, "r²SCAN+rVV10": 1.23, "rev-vdW-DF2": 1.06, "r²SCAN+rVV10 with spin–orbit coupling": 1.1}, "below_the_conduction_band_eV": {"HSE06": 0.77, "screened hybrid": 1.08, "r²SCAN+rVV10": 0.61, "rev-vdW-DF2": 0.39, "r²SCAN+rVV10 with spin–orbit coupling": 0.61}}], "agreement_of_the_methods": "HSE06, r²SCAN+rVV10 and rev-vdW-DF2 agree on the sign of the formation energy from the elements, and span 0.38 eV, or 36% of the largest. HSE06, screened hybrid, r²SCAN+rVV10 and rev-vdW-DF2 agree on its charge at mid-gap, though a level lies close to there. From the vacuum, the 4 functionals' (+1/0) levels span 0.13 eV, or 6% of HSE06's gap. From the vacuum, the 4 functionals' (0/-1) levels span 0.14 eV, or 6% of HSE06's gap.", "states": [{"charge": 1, "method": "HSE06", "net_spin_μB": 0, "structure": "One O lies 0.67 Å inwards and 0.58 Å sideways from a site of Te, with 1 H at 0.96 Å and 2 Ga at 2.03 Å. From it, that site's other neighbours are 1 Ga at 3.44 Å. One H lies 0.29 Å outwards and 0.51 Å sideways from a site of Te, with 1 O at 0.96 Å.", "Bader_charges_e": ["O -1.28", "H +0.59"], "one_electron_levels_in_the_gap_eV": {"HSE06": ["1.78: empty, 61% on Ga, 32% on Te"], "r²SCAN+rVV10 with spin–orbit coupling": ["1.28 (×2): empty"]}, "charge_correction_eV": 0.66, "nearest_atoms": ["O -0.03 -0.02 1.70", "H 0.03 0.02 2.66", "Ga 0.30 -1.92 1.07", "Ga -1.52 1.22 1.08", "Ga 2.87 1.66 0.92", "Te -3.59 0.23 2.41", "Te -1.60 -3.22 2.41", "Ga -1.55 1.39 -1.37", "Ga 0.43 -2.04 -1.37", "Te -1.46 3.61 2.38", "Te 2.39 -3.07 2.38", "Te 4.55 0.31 2.40", "Te 2.54 3.79 2.40"]}, {"charge": 0, "method": "HSE06", "net_spin_μB": 1, "structure": "One O lies 0.64 Å inwards and 0.79 Å sideways from a site of Te, with 1 H at 0.98 Å and 2 Ga at 1.99 Å. From it, that site's other neighbours are 1 Ga at 3.29 Å. One H lies 0.53 Å inwards and 0.19 Å sideways from a site of Te, with 1 O at 0.98 Å.", "largest_moments_μB": ["Ga 0.39", "Ga 0.08", "H 0.08", "O 0.06", "Te 0.05", "Te 0.05"], "Bader_charges_e": ["O -1.28", "H +0.53"], "one_electron_levels_in_the_gap_eV": {"HSE06": ["0.68: up, filled, 50% on Ga, 31% on Te, 16% on H", "1.79: down, empty, 50% on Ga, 34% on Te, 12% on H"], "r²SCAN+rVV10 with spin–orbit coupling": ["0.50: filled", "1.32: empty"]}, "nearest_atoms": ["O -0.42 -0.24 1.78", "H 0.42 0.24 1.90", "Ga 0.03 -2.07 1.13", "Ga -1.78 1.06 1.13", "Ga 2.38 1.38 1.16", "Te -3.86 0.08 2.45", "Te -1.86 -3.38 2.45", "Ga 0.21 -2.15 -1.32", "Ga -1.76 1.26 -1.32", "Te -1.68 3.47 2.42", "Te 2.17 -3.19 2.41", "Ga 2.36 1.36 -1.31", "Te 4.39 0.20 2.46", "Te 2.37 3.70 2.46", "Ga -3.91 -2.26 1.18"], "next_states_found": [{"higher_by_eV": {"HSE06": 0.06}, "net_spin_μB": 1, "structure": "One O lies 0.64 Å inwards and 0.77 Å sideways from a site of Te, with 1 H at 0.96 Å and 2 Ga at 2.00 Å. From it, that site's other neighbours are 1 Ga at 3.14 Å. One H lies 0.31 Å outwards and 0.60 Å sideways from a site of Te, with 1 O at 0.96 Å."}]}, {"charge": -1, "method": "HSE06", "net_spin_μB": 0, "structure": "One Ga lies 0.11 Å inwards and 1.38 Å sideways from a site of Ga, with 1 O at 1.97 Å, 2 Ga at 2.49 and 2.52 Å and 1 Te at 2.81 Å. From it, that site's other neighbours are 1 Te at 4.08 Å. One O lies 0.46 Å inwards and 0.98 Å sideways from a site of Te, with 1 H at 0.97 Å and 2 Ga at 1.96 Å. From it, that site's other neighbours are 1 Ga at 3.45 Å. One H lies 2.37 Å from the sheet's middle plane, leaning from its nearest atom, with 1 O at 0.97 Å. Those two sites are 2.68 Å apart. The sheet bends by 0.2 Å across the cell.", "Bader_charges_e": ["Ga +0.66", "O -1.29", "H +0.57"], "one_electron_levels_in_the_gap_eV": {"HSE06": ["0.03: filled, 65% on Te, 34% on Ga", "0.08: filled, 65% on Te, 34% on Ga", "0.38: filled, 52% on Ga, 45% on Te"], "r²SCAN+rVV10 with spin–orbit coupling": ["0.08 (×2): filled", "0.31 (×2): filled"]}, "charge_correction_eV": 0.66, "nearest_atoms": ["Ga -1.07 0.10 1.09", "O 0.49 0.87 2.01", "H 1.00 0.14 2.39", "Ga 1.69 2.19 1.20", "Ga -0.48 -0.90 -1.11", "Te -2.39 -1.98 2.44", "Ga -2.55 2.14 0.97", "Te 1.78 -2.30 2.73", "Te 3.79 1.23 2.51", "Ga 3.71 -1.22 1.38", "Ga -4.56 -1.08 1.20", "Ga 1.53 2.35 -1.27", "Ga -2.60 2.49 -1.46", "Te -2.43 4.52 2.31", "Ga -2.38 -4.43 1.29", "Te 1.57 4.62 2.42", "Te -4.65 1.30 2.37", "Ga 1.67 -4.54 1.40", "Te -0.46 1.33 -2.69"], "next_states_found": [{"higher_by_eV": {"HSE06": 0.25}, "net_spin_μB": 0, "structure": "One O lies 0.57 Å inwards and 0.96 Å sideways from a site of Te, with 1 H at 1.00 Å and 2 Ga at 1.97 Å. From it, that site's other neighbours are 1 Ga at 3.08 Å. One H lies 0.45 Å inwards from a site of Te, with 1 O at 1.00 Å. Around a taken site of Te, Ga–Ga has closed from 4.09 to 3.58 Å."}]}], "lowest_neutral_shapes_of_the_search": [{"method": "r²SCAN+rVV10, roughly, in the small cell", "above_the_lowest_eV": 0.0, "net_spin_μB": 1, "structure": "One O lies 0.58 Å inwards and 0.73 Å sideways from a site of Te, with 1 H at 0.99 Å and 2 Ga at 2.00 Å. From it, that site's other neighbours are 1 Ga at 3.23 Å. One H lies 0.54 Å inwards and 0.26 Å sideways from a site of Te, with 1 O at 0.99 Å."}, {"method": "r²SCAN+rVV10, roughly, in the small cell", "above_the_lowest_eV": 0.07, "net_spin_μB": 1, "structure": "One O lies 0.58 Å inwards and 0.71 Å sideways from a site of Te, with 1 H at 0.97 Å and 2 Ga at 2.01 and 2.03 Å. From it, that site's other neighbours are 1 Ga at 3.04 Å. One H lies 0.39 Å outwards and 0.64 Å sideways from a site of Te, with 1 O at 0.97 Å."}, {"method": "r²SCAN+rVV10, roughly, in the small cell", "above_the_lowest_eV": 1.28, "net_spin_μB": 1, "structure": "One O lies 0.78 Å inwards from a site of Te, with 3 Ga at 1.96, 1.98 and 2.00 Å. One H lies 1.16 Å beyond the sheet's outer plane of atoms, leaning from its nearest atom, with 1 Te at 1.73 Å. Around a taken site of Te, Ga–Ga has closed from 4.06 to 3.27 Å, Ga–Ga has closed from 4.06 to 3.33 Å and Ga–Ga has closed from 4.06 to 3.35 Å."}], "run_times": ["r²SCAN+rVV10 single point in our DFT code (36 atoms): 15 s on 4 vCPUs (AMD EPYC).", "r²SCAN+rVV10 rough relaxations of the search, up to eight in turn, in our DFT code, 17 runs (37 atoms): 77 to 1,713 s each on 4 vCPUs (AMD EPYC 9755).", "relaxations with a learned potential, and not DFT (37 atoms): 3 s on one shared H100.", "relaxations with the learned potential PET-MAD, and not DFT (37 atoms): 99 s on 16 vCPUs (AMD EPYC).", "r²SCAN+rVV10 single point in our DFT code, 4 runs (144 to 145 atoms): 92 to 211 s each on 16 vCPUs (AMD EPYC, AMD EPYC 9755, Intel Xeon 6975P-C).", "r²SCAN+rVV10 relaxation in our DFT code, in which at least one calculation stopped for want of memory, 9 runs (145 atoms): 174 to 273 s each on 16 vCPUs (AMD EPYC 9755, Intel Xeon 6975P-C).", "r²SCAN+rVV10 relaxation in our DFT code, 9 runs (145 atoms): 23 to 40 s each on one H100.", "r²SCAN+rVV10 relaxation in our DFT code, 4 runs (145 atoms): 345 to 783 s each on 16 vCPUs (AMD EPYC 9755, Intel Xeon 6975P-C).", "HSE06 single point in our DFT code (144 atoms): 22 s on one H200.", "HSE06 relaxation in our DFT code, 10 runs (145 atoms): 21 to 52 s each on one H100.", "HSE06 search for a lower electronic state in our DFT code, 4 runs (145 atoms): 76 to 103 s each on one H100.", "r²SCAN+rVV10 search for a lower electronic state in our DFT code, in which at least one calculation stopped for want of memory, 4 runs (145 atoms): 189 to 423 s each on 16 vCPUs (AMD EPYC 9755, Intel Xeon 6975P-C).", "r²SCAN+rVV10 search for a lower electronic state in our DFT code, 4 runs (145 atoms): 19 to 29 s each on one H100.", "screened hybrid single point in our DFT code (144 atoms): 80 s on one H200.", "screened hybrid single point with a search for a lower electronic state in our DFT code, 3 runs (145 atoms): 102 to 240 s each on one H100.", "rev-vdW-DF2 single point in our DFT code (144 atoms): 76 s on 16 vCPUs (AMD EPYC).", "rev-vdW-DF2 relaxation with a search for a lower electronic state in our DFT code, 3 runs (145 atoms): 311 to 1,025 s each on 16 vCPUs (AMD EPYC 9755, Intel Xeon 6975P-C).", "r²SCAN+rVV10 spin–orbit single point in our DFT code (144 atoms): 25 s on one H200.", "r²SCAN+rVV10 spin–orbit single point with a search for a lower electronic state in our DFT code, 3 runs (145 atoms): 23 to 73 s each on one H100.", "r²SCAN+rVV10 single point in our DFT code, in which at least one calculation stopped for want of memory (145 atoms): 232 s on 16 vCPUs (AMD EPYC 9755).", "r²SCAN+rVV10 single point in our DFT code (145 atoms): 15 s on one H100."]}